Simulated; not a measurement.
{"formula": "Sr2TbAlSe5", "space_group": "Cmc2_1", "property": "point defect", "of": {"defect": "Li on Sr's site", "site": ["Sr", "4a", 0, 0.1168, 0]}, "method": {"name": "r²SCAN+rVV10 supercell at one k-point, searched from several starting structures in PBEsol, corrected for its size, and set against HSE06's band edges", "program": "VASP 6.6.1, with our DFT code for the band edges and the permittivity, and pydefect 0.10.1 for the correction", "known_error": "Twenty-four acceptors' levels were 0.26 eV from measured ones on average, and mostly too deep, and localised holes were up to 0.8 eV too deep; formation energies were 0.5 eV off for Schottky and Frenkel pairs, nearly all in halides, and a like calculation of neutral oxygen vacancies was 0.8 eV off."}, "notes": ["Charges from +1 to −1 were calculated, in a supercell of 54 atoms whose images lie 11.0 Å apart. There, at one mean-value k-point, away from Γ, VASP relaxed eleven defect structures with PBEsol, and then, with r²SCAN+rVV10, the best at each charge that the defect held. A relaxation stops, often at its first step in the second functional, once it is predicted to gain under 4 meV more in the first or 8 meV in the second, and that gain is counted. One that runs out of steps may have up to 50 meV left. The size correction (after Kumagai and Oba) uses a static permittivity of 12.5 to 13.1 by axis. Of two sites it is on the one that is lowest at a charge of −1, by 0.01 eV in PBEsol. Its other charges were started only there, and on another site its levels may differ.", "The remaining notes are on the crystal's structure and ground state.", "Tb is calculated as trivalent, with its 4f electrons held in the core, so their moment and levels are left out. Its PAW file is pslibrary's, regenerated with an added f projector that was set by agreement with VASP.", "The gap in r²SCAN+rVV10 is usually too narrow, but the 4f levels that are left out, above all Pr's and Tb's, can really lie inside a wide gap, and make the real one narrower still."], "caution": "Some of these results are doubtful; see the notes after them.", "structure": {"cell": {"a": 4.088, "b": 18.367, "c": 12.823}, "sites": [["Sr", "4a", 0, 0.1168, 0], ["Sr", "4a", 0, 0.1248, 0.3561], ["Tb", "4a", 0, 0.2064, 0.655], ["Al", "4a", 0, 0.4425, 0.2549], ["Se", "4a", 0, 0.0423, 0.6505], ["Se", "4a", 0, 0.2941, 0.0053], ["Se", "4a", 0, 0.3166, 0.3137], ["Se", "4a", 0, 0.356, 0.6761], ["Se", "4a", 0, 0.4975, 0.9148]], "relaxed_in": "r²SCAN+rVV10", "starting_structure": "a calculated one from the Alexandria database"}, "values": {"host_band_gap_eV": 2.46, "stable_charges": [1, 0, -1], "transition_levels": [{"charges": "+1/0", "above_valence_band_eV": null, "below_conduction_band_eV": null}, {"charges": "0/-1", "above_valence_band_eV": 0.48, "below_conduction_band_eV": 1.98, "kind": "hole localised at the defect"}], "formation_energy_with_fermi_level_at_valence_band_top_eV": {"+1": 1.29, "0": 1.31, "-1": 1.8}, "formation_energy_with_fermi_level_in_mid_gap_eV": 0.57, "growth_for_these_energies": {"favours_the_defect": "most", "chemical_potentials_from_elements_at_0_K_eV": {"Li": -2.19, "Sr": -4.65}, "in_equilibrium_with": ["the phases into which the crystal would decompose, in its place", "solid SrSe from the Materials Project", "solid SrTb₂Se₄ from the Materials Project", "solid Tb₈Se₁₅ from the Materials Project", "solid LiTbSe₂ from the Materials Project"]}, "unpaired_electrons": {"+1": 0, "0": 1, "-1": 0}, "capture_of_a_carrier": {"charge_before": 0, "captures": "electron", "zero_phonon_line_eV": 1.98, "relaxation_energy_eV": 0.46, "mean_phonon_energy_meV": 21, "huang_rhys_factor": 22.2, "classical_barrier_to_nonradiative_capture_eV": 1.24, "emission_peak_if_radiative_eV": 1.51, "emission_width_at_300_K_eV": 0.37}}, "ground_state": {"method": "r²SCAN+rVV10", "program": "our DFT code", "energy_above_hull_meV_per_atom": 8, "magnetic_order_without_4f_moments": "none"}, "notes_on_the_results": {"notes": ["Aligned by the mean electrostatic potential, HSE06's valence-band top lies 0.30 eV below r²SCAN+rVV10's, and its conduction-band bottom 0.13 eV above r²SCAN+rVV10's, whose gap is 2.03 eV with the supercell's settings. The 4f electrons of Tb are held in the core, so any band edge, level or trapping that they would bring is left out. Unless it is said below, a deep level stays put while those edges move, so its depth changes by that edge's shift.", "The level (+1/0) isn't settled, since if the localised hole comes out too deep, it comes out too near the valence band. The crossing (+1/−1) doesn't depend on that, and lies 0.26 eV above the valence-band top. At the level (0/−1) the hole is localised on a single Se (one with 2 Sr and 2 Tb neighbours). Its energy is taken from the orbital that it empties, in the distorted cell with that orbital filled, since r²SCAN would spread it out, and moves with the valence-band top from r²SCAN to HSE06.", "At a charge of −1, it has 5 Se at 2.68 to 3.18 Å, where Sr had 8 Se at 3.09 to 3.50 Å (of which 3 Se are now 4.02 to 4.24 Å away), and lies 1.0 Å off the site. At a charge of +1, it has 5 Se at 2.60 to 2.88 Å, where Sr had 8 Se at 3.09 to 3.50 Å (of which 3 Se are now 4.02 to 4.67 Å away), and lies 1.2 Å off the site, and 2 Se atoms have moved 0.8 Å towards the defect's site, and two Se have formed a bond of 2.43 Å. At a charge of 0 the defect has the localised hole. 60% of its orbital is on one Se, with 9% on another Se nearby. The first Se's 2 bonds to Tb, of 2.76 Å, lengthen by 0.13 Å, and its 2 bonds to Sr, of 3.14 Å, lengthen by 0.03 Å.", "These energies put the crystal 8 meV per atom above its competing phases of other formulas, which is within the functional's error, so it is taken as level with them, which narrows the chemical potentials' range or fixes them.", "At a charge of 0 the defect can capture an electron from the conduction-band bottom, which frees 1.98 eV. The atoms then move, by 3.8 amu^½ Å in mass-weighted distance, and give 0.46 eV to phonons, so the emission peaks at 1.51 eV. Of that relaxation, 0.16 eV is the correction for the cell's size, mostly for the ions' polarisation beyond it. The motion and its forces are only those within the cell. By the forces that set off that motion, the phonons' mean energy is 21 meV, and so the Huang–Rhys factor is 22. That makes the band 0.23 eV wide at half its height in the cold, and 0.37 eV at 300 K. The two states' parabolas cross 1.2 eV up, which is the classical barrier to capture without light. Any error in HSE06's gap passes into these energies. Stiff modes rule the phonons' mean energy, so the Huang–Rhys factor is a lower bound. In our tests in GaN, this method's emission peaks were 0.15 to 0.9 eV too low.", "These numbers aren't settled, and are only for information. Counted from the valence-band top, the runs put the level (+1/0) at 0.03 eV.", "With the Fermi level less than 0.66 eV below the conduction-band bottom its energy is below zero, so it would form until it had pushed the Fermi level back.", "The charge 0 is stable by only 0.23 eV, which is within this method's error, so it may not be stable at all. This Li has no valence electron left to give once the defect's charge is −1, so at +1 the further holes are on the host's atoms. Only the nearest neighbours are listed, so longer bonds may be left out. HSE06 often makes so wide a gap too narrow, by a few tenths of an eV or, in the widest, by over 2 eV, so levels may lie further from one edge or both than is given, and one just inside the true gap may be missed. The edges' error also passes into the formation energies of charged states, and of those with a shallow or localised carrier."]}, "run_times": {"this_property": ["Our DFT code, r²SCAN single point, 2 runs (18 atoms): 32 s (20 k-points) and 84 s (80 k-points) on 4 vCPUs (Intel Xeon).", "Our DFT code, r²SCAN single point with band energies (18 atoms, 20 k-points, bands at 48 k-points): 29 s on 16 vCPUs (Intel Xeon).", "Our DFT code, r²SCAN single point with band energies, 2 runs (18 atoms): 26 s (20 k-points, bands at 9 k-points) and 61 s (81 k-points, bands at 4 k-points) on 4 vCPUs (Intel Xeon).", "Our DFT code, HSE06 single point (18 atoms, 20 k-points): 3.3 min on 16 vCPUs (Intel Xeon).", "Our DFT code, r²SCAN DFPT Γ-point phonons, permittivity and Born charges with their ground state (18 atoms, 40 k-points, 384-point k-mesh for the field's response in a reduced basis): 40 min on 16 vCPUs (Intel Xeon).", "pydefect, finite-size charge corrections, 22 runs: 2 to 3 s each on 4 vCPUs (AMD EPYC), summing to 56 s.", "Its runs, timed or not, include those on the perfect crystal, and any on an element, but not those behind its hull of competing phases."]}}